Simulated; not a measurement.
{"formula": "La2NiPd", "space_group": "Amm2", "property": "Bader charges", "method": {"name": "r²SCAN, with Bader's analysis of the density", "program": "our DFT code", "known_error": "In our tests on over 100 crystals, our DFT code's and VASP's mean charges of an element differed by 0.01 e in the median, and by about 0.3 e at most, in perchlorates, where our DFT code's match a calculation with all the electrons."}, "notes": ["A Bader charge is not an oxidation state: in a salt it's usually smaller, and in an alloy it also counts how the atoms share the space.", "Our own script averages the atoms' charges, and gives any maximum of the density on a bond between two like atoms of a non-metal or metalloid to those atoms.", "Electrons between the atoms, as in an electride, count as an atom's unless the density has a maximum there."], "values": {"mean_charges_e": {"La": 1.26, "Ni": -1.14, "Pd": -1.39}, "mean_basin_volumes_Å3": {"La": 23.8, "Ni": 23.0, "Pd": 26.4}}, "structure": {"cell": {"a": 4.526, "b": 3.924, "c": 10.927}, "sites": [["La", "2a", 0, 0, 0], ["La", "2b", 0.5, 0, 0.27], ["Ni", "2a", 0, 0, 0.7196], ["Pd", "2b", 0.5, 0, 0.5548]], "relaxed_in": "r²SCAN", "starting_structure": "a calculated one from the Open Quantum Materials Database"}, "ground_state": {"method": "r²SCAN", "program": "our DFT code", "energy_above_hull_meV_per_atom": 19, "magnetic_order": "none"}, "run_times": {"this_property": ["Our DFT code, r²SCAN single point with Bader charges (4 atoms, 2,160 k-points): 63 s on 4 vCPUs (AMD EPYC)."]}}